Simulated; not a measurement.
{"formula": "HfRh3", "space_group": "Pm-3m", "property": "relaxed structure and ground state", "method": {"name": "r²SCAN0", "program": "dft", "in_general": "The crystal is relaxed with density functional theory in a plane-wave PAW code, using r²SCAN0, a hybrid of r²SCAN with a quarter of exact exchange, with spin. DFT starts from a learned potential's guess (PET-MAD or PET-OMat) where that lies near the starting structure, and from the starting structure too where the guess goes far. A few collinear magnetic orders are tried wherever a moment survives, and the relaxation keeps the starting symmetry unless such an order lowers it. All this is at 0 K, for perfectly ordered crystals, without zero-point energy, spin–orbit coupling, a Hubbard U or long-range dispersion forces. Here r²SCAN relaxes each crystal first and searches its magnetic orders. r²SCAN0 then relaxes it again on a coarser k-mesh, and its energy is corrected to the usual mesh by the change that r²SCAN shows between the two. In HSE06, where we tested it, that leaves an error of about 2 meV per atom in an insulator, and up to 20 in a metal. Where both functionals give a crystal no moments and a gap of over 0.15 eV, and r²SCAN shows that the coarser mesh displaces its structure, that is corrected in the same way."}, "notes": ["r²SCAN0 began from r²SCAN's result, and ran on a coarser k-mesh. Its energy is corrected to the usual mesh by the change that r²SCAN shows between the two, which in a metal leaves it uncertain by 5 to 20 meV per atom."], "caution": "Some of these results are doubtful; see the notes after them.", "values": {"volume_Å3_per_atom": 14.69, "density_g_per_cm3": 13.77, "formation_energy_eV_per_atom": -0.992, "band_gap_eV": 0.0, "magnetic_order": "none"}, "structure": {"cell": {"a": 3.888}, "sites": [["Hf", "1a", 0, 0, 0], ["Rh", "3c", 0, 0.5, 0.5]], "relaxed_in": "r²SCAN0", "starting_structure": "a measured one from the Crystallography Open Database", "before_relaxation": {"space_group": "Pm-3m", "cell": {"a": 3.911}, "sites": [["Hf", "1a", 0, 0, 0], ["Rh", "3c", 0, 0.5, 0.5]]}}, "measured": ["Measured at an unlisted temperature: a = 3.911 Å (Transactions of the American Institute of Mining, Metallurgical and Petroleum Engineers 215, 976, 1959; COD 1537856). The relaxed volume is 1.8% smaller."], "notes_on_the_results": {"notes": ["Relaxed HfRh₃: space group Pm-3m, 4 atoms in the primitive cell, 14.69 Å³ per atom, 13.77 g/cm³", "Neighbours: Hf has 12 Rh at 2.75 Å [cuboctahedron]. Rh has 4 Hf at 2.75 Å and 8 Rh at 2.75 Å [cuboctahedron]. The shortest Hf–Hf distance is 3.89 Å.", "Formation energy: −0.992 eV per atom, from hcp Hf (space group P6_3/mmc) and fcc Rh (space group Fm-3m).", "Magnetism: undecided, since a faint moment is favoured on some k-meshes, but vanishes or nearly does on others. The results here are for the state without moments. r²SCAN gives no moments. A start with parallel high spins in r²SCAN0 ends with a net moment of 0.05 μB per formula unit, on 500 k-points. So faint a moment can come from the mesh, and it was tested on two finer ones. On 864 points it shrinks to 0.03 μB, which is too small for us to count, and lowers the energy by 0.27 meV per atom. Held at its first size there, it lowers the energy by 0.26 meV per atom. On 1,372 points it shrinks to 0.01 μB, which is too small for us to count, and lowers the energy by 0.08 meV per atom. Held at its first size there, it raises the energy by 0.42 meV per atom. The DFT code warns that on 864 points the run without spin is probably on a saddle, so the state without moments may lie lower there than is given.", "r²SCAN had relaxed the crystal to 15.01 Å³ per atom.", "Band gap (r²SCAN0): none, so it is a metal."], "on_the_method": {"caveats": ["The DFT code warns that on 864 points the run without spin is probably on a saddle, so the state without moments may lie lower there than is given."]}}, "run_times": {"this_calculation": ["r²SCAN single point, 22 runs: from 1 s (4 atoms, 9×9×9 k-mesh, light settings) to 52 s (8 atoms, 432 k-points, spin-polarised, light settings) on 4 vCPUs, summing to 4.9 min.", "r²SCAN relaxation, 2 runs (4 atoms, 4 steps): 6 s (686 k-points) and 15 s (3,456 k-points) on 4 vCPUs (AMD EPYC).", "r²SCAN0 single point, 3 runs (4 atoms, 500 k-points): from 71 s to 3.1 min (spin-polarised) on 16 vCPUs (Intel Xeon), summing to 6.3 min.", "r²SCAN0 relaxation, 2 runs (4 atoms, 500 k-points, 5 steps): 3.6 min and 6.3 min (spin-polarised) on 16 vCPUs (Intel Xeon).", "r²SCAN0 single point, 8 runs (4 atoms): from 2.7 min (864 k-points) to 14 min (1,372 k-points, spin-polarised) on 16 vCPUs (Intel Xeon), summing to 51 min.", "Together these used 18 vCPU-hours."]}}